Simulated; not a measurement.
{"formula": "Ba2Pd2Bi", "space_group": "C2/c", "property": "orbital make-up of the electronic states", "method": {"name": "r²SCAN+rVV10, with Löwdin's projections of the states", "program": "our DFT code", "known_error": "In our tests on 61 crystals, our DFT code and VASP agreed within 0.05 eV on a centre and 1 point on a share nine times in ten, but another choice of orbitals often changes a share by 10 to 60% of itself, and typically moves a centre by 0.1 eV, or by 0.3 for an early metal's d and 0.7 for a metal's p."}, "notes": ["Our DFT code projects the states on free atoms' orbitals, made orthogonal by Löwdin's method, and our own script averages over energy, so counts and shares are approximate.", "A shell's centre is the mean energy of the middle 80% of its filled states, over all its element's atoms, and its marks are the means around their 10% and 90% points. Its count includes its share of the bonds, so a formally empty shell has one too.", "Energies are from the Fermi level, and states are counted down to −12 eV, or −17 for Ba 5p, Bi 6s and Bi 6p. A shell may have gaps between its marks, so its centre is a mean and needn't be a level. Weight in a distant band can pull a mark far out, and the centre too.", "Densities of states are of both spins, and are converged to about 5%, except beside narrow peaks and in dips. Those at the Fermi level are averaged over about 0.1 eV, so beside a steep edge they take in its tail.", "The rest of the states lies in shells that aren't named, such as most elements' outer s, or in no orbital, as between the atoms. Most metals' empty p shells aren't projected on, so their neighbours' counts and shares take in part of that weight.", "The empty d shell of Ba is projected on for the shares, and not for the counts.", "The d shell of Ba is wide enough to take in part of the neighbours' states, so its weight at the Fermi level can be too high.", "These states are calculated without spin–orbit coupling, which would split Ba 5p and Bi 6p."], "structure": {"cell": {"a": 10.621, "b": 6.142, "c": 8.879, "beta": 103.96}, "sites": [["Ba", "8f", 0.1471, 0.1545, 0.1485], ["Pd", "8f", 0.1373, 0.3696, 0.492], ["Bi", "4e", 0, 0.6565, 0.25]], "relaxed_in": "r²SCAN+rVV10", "starting_structure": "a calculated one from the Alexandria database"}, "values": {"filled_shells": {"Ba 5p": {"electrons_per_atom": 6.0, "centre_eV": -13.74, "lower_mark_eV": -14.1, "upper_mark_eV": -13.2}, "Pd 4d": {"electrons_per_atom": 9.6, "centre_eV": -2.51, "lower_mark_eV": -3.4, "upper_mark_eV": -1.5}, "Bi 6s": {"electrons_per_atom": 1.8, "centre_eV": -10.74, "lower_mark_eV": -11.5, "upper_mark_eV": -7.8}, "Bi 6p": {"electrons_per_atom": 4.2, "centre_eV": -2.36, "lower_mark_eV": -4.0, "upper_mark_eV": -0.3}}, "states_at_the_fermi_level_per_eV_per_atom": 0.58, "mean_states_per_eV_per_atom_in_ranges_from_the_fermi_level": {"−1.5 to 0 eV": 0.57, "−0.3 to 0 eV": 0.68, "0 to 0.3 eV": 0.47, "0 to 1.5 eV": 0.43}, "shares_at_the_fermi_level_percent": {"Bi 6p": 31, "Ba 5d": 31, "Pd 4d": 23, "Bi 6s": 1, "the rest": 15}, "states_at_the_fermi_level_per_eV_per_atom_of_its_element": {"Ba 5d": 0.44, "Pd 4d": 0.33, "Bi 6s": 0.024, "Bi 6p": 0.89}}, "ground_state": {"method": "r²SCAN+rVV10", "program": "our DFT code", "energy_above_hull_meV_per_atom": 90, "magnetic_order": "none"}, "notes_on_the_results": {"notes": ["Within 1.5 eV of the Fermi level the density of states, per eV and atom and averaged over about 0.1 eV, is highest (0.96) at the upper end of that range. Within 1.5 eV of the Fermi level it is lowest (0.031) at +0.75 eV."]}, "run_times": {"this_property": ["Our DFT code, r²SCAN+rVV10 single point with density of states, 2 runs (10 atoms, 196 k-points, 1,352-point k-mesh for the density of states): 70 to 99 s each on 16 vCPUs (Intel Xeon).", "Of these, the runs added for the analysis of the shells (methods run: r²SCAN+rVV10) used 26 vCPU-minutes.", "Of these, the runs added for the analysis of the Fermi level (methods run: r²SCAN+rVV10) used 19 vCPU-minutes.", "A calculation may also rest on runs that weren't added for it."]}}